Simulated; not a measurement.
{"material": "amorphous Al₃₈La₃₄Hf₂₈ oxynitride with 9% N", "family": "amorphous high-κ oxides", "design": {"base": "La", "second": "Hf", "second_percent": 28, "third": "Al", "third_percent": 38, "fourth": null, "fourth_percent": 0, "nitrogen": 9}, "nominal_atomic_percent": {"Al": 14.79, "Hf": 10.9, "La": 13.23, "N": 5.5, "O": 55.58}, "method": "One cell of this glass, which learned potentials quenched from the melt and DFT then relaxed. One cell's values scatter about the glass's. Springs kept the hot anions from pairing. So fast a quench leaves more disorder than a real glass has, and the composition may really crystallise or unmix. VASP then calculated the cells in r²SCAN+rVV10 at one k-point, without spin. A cell counts as relaxed if no force is over 0.15 eV/Å. A learned potential proposes how the ions follow a strain or a field, and directions in which it slides are pinned. That can leave one cell's modulus a fifth too high. The moduli are Voigt's averages, an upper bound. Neighbours are counted within 1.32 times the cation's usual distance to its three nearest anions, and their means are over the cations. The mean bond length averages each kind of bond's median. The formation energy is from the elements' crystals and molecules, whose runs had their own cutoff and k-meshes, with no correction. The electrons' responses are plain r²SCAN's. The spectrum is of independent electrons on a finer mesh, with the empty bands raised by HSE06's shift. Tauc's line is fitted where α is 30,000 to 200,000 per cm, and no gap is given where it ends well below the cells' lowest transitions. The index is at 633 nm, from ε∞ in a finite field, with that spectrum's dispersion.", "check_against_measurements": {"summary": "Against measurements on dense films and bulk glasses of oxides and oxynitrides, this method's mean error, and its root-mean-square error in a change, were: density 1% low and 5% (45 cases); Young's modulus 18% low and 21% (29 cases); index 1% high and 3% (34 cases); dielectric constant κ 3% low and 37% (76 cases); Tauc gap 13% low and 23% (31 cases, and 1 with no value). Over amorphous materials of all sorts, they were 1% high and 2% for 50 bond lengths, and 1% high and 13% for 53 coordination numbers. No formation energy or thermal conductivity was compared.", "properties": {"density": {"bar": "met", "least_change_taken_as_resolved": "12%"}, "Young's modulus": {"bar": "missed, with an error in a change of 21% (23% among films), against a bar of 11% and 64% for predicting no change", "least_change_taken_as_resolved": "26%"}, "refractive index": {"bar": "missed, with an error in a change of 4.1% among films, against a bar of 3.5% and 19% for predicting no change", "least_change_taken_as_resolved": "7%"}, "dielectric constant κ": {"bar": "missed, with an error in a change of 37% (45% among films), against a bar of 15% and 90% for predicting no change", "least_change_taken_as_resolved": "57%"}, "Tauc gap": {"bar": "missed, with an error in a change of 23%, against a bar of 9% and 39% for predicting no change", "least_change_taken_as_resolved": "26%"}, "mean bond length": {"bar": "missed, with an error in a change of 2.7% among films, against a bar of 2% and 22% for predicting no change", "least_change_taken_as_resolved": "4%"}, "mean coordination number": {"bar": "missed, with an error in a change of 13% (15% among films), against a bar of 10% and 69% for predicting no change", "least_change_taken_as_resolved": "17%"}}}, "known_limit": "In the comparison with measurements, five of nine films with much La or Zr had a calculated κ of 1.6 to 1.8 times the measured one, though two of LaLuO₃ had a third too little. So a rise in κ that comes from adding either may not be real.", "atoms_in_the_cell": {"Al": 14, "Hf": 11, "La": 13, "N": 5, "O": 55}, "density_g_per_cm3": 6.417, "youngs_modulus_gpa": 111.226, "mean_coordination": 5.868, "mean_bond_length_angstrom": 2.22, "formation_energy_ev_per_atom": -3.387, "static_dielectric_constant": 19.688, "refractive_index": 2.007, "tauc_gap_ev": 4.531, "bulk_modulus_gpa": 97.883, "shear_modulus_gpa": 42.433, "electronic_dielectric_constant": 3.907, "hse06_gap_between_levels_at_gamma_ev": 4.383, "failures": [], "structure_from_the_learned_potential": {"cubic_cell_side_angstrom": 10.979, "positions_angstrom": {"Al": [[5.787, 2.598, 1.128], [9.483, 5.209, 8.603], [1.118, 3.905, 9.075], [4.534, 10.902, 0.934], [5.326, 2.306, 6.763], [6.764, 5.398, 0.594], [4.033, 4.694, 1.841], [6.059, 10.513, 6.422], [6.014, 10.101, 3.421], [6.726, 6.942, 9.292], [1.886, 5.867, 0.099], [7.293, 3.608, 9.321], [2.388, 2.143, 7.191], [0.396, 3.329, 2.041]], "Hf": [[1.621, 1.564, 10.691], [8.271, 4.355, 3.061], [8.579, 8.297, 7.24], [3.133, 9.489, 4.231], [4.629, 7.871, 6.961], [5.481, 6.873, 3.425], [3.998, 7.718, 10.627], [3.317, 5.133, 5.539], [0.438, 10.915, 2.719], [9.906, 5.433, 0.625], [8.314, 1.319, 4.895]], "La": [[1.276, 6.681, 2.995], [8.859, 7.811, 3.247], [0.073, 10.271, 5.883], [10.26, 8.897, 10.455], [9.699, 1.479, 8.707], [2.932, 2.258, 3.735], [6.795, 10.178, 9.558], [2.846, 10.524, 8.486], [4.286, 4.459, 9.111], [10.797, 4.208, 5.476], [1.159, 6.964, 7.735], [8.601, 1.267, 1.207], [7.095, 5.153, 6.333]], "N": [[1.126, 1.6, 1.709], [2.503, 2.704, 8.938], [9.584, 3.508, 1.789], [0.934, 4.913, 1.239], [8.037, 8.2, 9.284]], "O": [[0.106, 4.547, 7.81], [4.143, 2.951, 1.705], [2.039, 0.26, 4.266], [8.441, 3.32, 4.857], [10.071, 0.736, 3.888], [7.241, 6.042, 4.151], [8.302, 5.036, 10.214], [2.839, 8.852, 6.123], [9.321, 8.759, 5.309], [10.51, 6.231, 9.775], [1.006, 3.433, 3.691], [3.477, 6.107, 7.309], [1.472, 6.043, 5.411], [6.446, 1.216, 5.907], [10.593, 8.869, 7.817], [8.026, 2.196, 10.139], [3.366, 5.044, 3.439], [8.11, 5.852, 1.649], [6.991, 2.902, 2.363], [0.721, 0.065, 9.885], [3.334, 0.523, 10.814], [9.168, 6.285, 7.186], [9.937, 5.64, 3.799], [2.005, 5.398, 9.407], [7.41, 0.137, 3.479], [10.056, 10.083, 1.611], [6.043, 3.873, 10.866], [2.14, 7.546, 0.559], [5.919, 2.772, 8.326], [10.304, 7.26, 1.416], [3.882, 1.317, 6.754], [7.575, 10.139, 7.233], [2.229, 3.429, 6.002], [3.671, 7.884, 3.169], [5.057, 7.495, 8.881], [5.261, 9.726, 5.022], [4.88, 9.382, 0.135], [6.658, 7.539, 6.797], [2.719, 8.338, 9.061], [1.224, 0.828, 7.182], [6.022, 6.82, 10.938], [5.629, 5.373, 2.089], [4.802, 6.598, 5.281], [8.882, 10.75, 10.21], [5.995, 0.893, 0.713], [4.432, 10.666, 2.713], [6.526, 8.492, 2.892], [0.084, 2.932, 10.112], [8.577, 3.742, 7.992], [5.003, 9.874, 7.687], [4.954, 3.817, 5.904], [3.655, 5.529, 0.338], [1.157, 9.064, 3.54], [9.461, 0.987, 6.42], [6.47, 5.314, 8.58]]}}, "structure_relaxed_by_dft": {"cubic_cell_side_angstrom": 10.967, "positions_angstrom": {"Al": [[5.778, 2.583, 1.171], [9.475, 5.169, 8.566], [1.093, 3.875, 9.081], [4.507, 10.894, 0.949], [5.311, 2.293, 6.721], [6.729, 5.364, 0.629], [4.002, 4.7, 1.864], [6.118, 10.485, 6.413], [5.999, 10.095, 3.416], [6.805, 6.858, 9.334], [1.854, 5.897, 0.068], [7.251, 3.6, 9.294], [2.354, 2.162, 7.176], [0.399, 3.329, 2.045]], "Hf": [[1.588, 1.548, 10.688], [8.251, 4.379, 3.071], [8.59, 8.261, 7.229], [3.125, 9.471, 4.213], [4.607, 7.901, 7.018], [5.467, 6.879, 3.426], [4.037, 7.687, 10.572], [3.345, 5.152, 5.554], [0.432, 10.899, 2.717], [9.885, 5.413, 0.616], [8.304, 1.356, 4.856]], "La": [[1.25, 6.639, 3.03], [8.849, 7.865, 3.215], [0.081, 10.261, 5.871], [10.284, 8.879, 10.446], [9.637, 1.43, 8.683], [2.935, 2.264, 3.801], [6.765, 10.027, 9.573], [2.852, 10.541, 8.465], [4.256, 4.393, 9.143], [10.767, 4.227, 5.467], [1.195, 6.941, 7.723], [8.598, 1.256, 1.197], [7.053, 5.179, 6.313]], "N": [[1.102, 1.599, 1.715], [2.479, 2.667, 8.94], [9.572, 3.52, 1.796], [0.95, 4.907, 1.233], [8.124, 8.123, 9.296]], "O": [[0.094, 4.481, 7.796], [4.132, 2.952, 1.744], [2.014, 0.251, 4.246], [8.431, 3.366, 4.872], [10.047, 0.779, 3.847], [7.231, 6.071, 4.132], [8.236, 5.083, 10.171], [2.836, 8.86, 6.112], [9.308, 8.749, 5.298], [10.529, 6.145, 9.746], [1.013, 3.46, 3.689], [3.561, 6.062, 7.361], [1.496, 6.067, 5.443], [6.464, 1.206, 5.912], [10.64, 8.837, 7.796], [8.006, 2.211, 10.132], [3.357, 5.059, 3.464], [8.096, 5.843, 1.634], [6.995, 2.897, 2.396], [0.708, 0.031, 9.883], [3.32, 0.53, 10.801], [9.168, 6.247, 7.152], [9.933, 5.675, 3.79], [2.015, 5.348, 9.393], [7.402, 0.133, 3.478], [10.008, 10.039, 1.641], [6.027, 3.846, 10.878], [2.072, 7.613, 0.323], [5.873, 2.755, 8.306], [10.301, 7.233, 1.398], [3.835, 1.351, 6.671], [7.612, 10.118, 7.278], [2.218, 3.462, 6.009], [3.647, 7.87, 3.14], [5.251, 7.663, 8.909], [5.278, 9.713, 5.022], [4.831, 9.357, 0.184], [6.675, 7.562, 6.774], [2.906, 8.292, 8.846], [1.192, 0.849, 7.172], [5.989, 6.771, 10.935], [5.614, 5.348, 2.114], [4.788, 6.642, 5.292], [8.847, 10.722, 10.206], [5.98, 0.881, 0.75], [4.403, 10.663, 2.733], [6.5, 8.494, 2.858], [0.048, 2.908, 10.114], [8.535, 3.727, 7.976], [5.012, 9.942, 7.67], [4.96, 3.8, 5.837], [3.621, 5.579, 0.385], [1.135, 9.035, 3.547], [9.439, 0.994, 6.379], [6.395, 5.29, 8.562]]}}, "run_times": ["melt and quench on the learned potential PET-MAD-S 1.6 (with VASP's single points, to correct its pressure), 6 runs (95 to 100 atoms): 5,133 to 10,401 s each on 4 vCPUs (AMD EPYC).", "r²SCAN+rVV10 relaxation in VASP, 6 runs (95 to 100 atoms): 420 to 2,813 s each on 16 vCPUs (AMD EPYC, Intel Xeon).", "r²SCAN response to a field in VASP, 4 runs (95 to 100 atoms): 1,143 to 2,051 s each on 16 vCPUs (AMD EPYC, Intel Xeon).", "r²SCAN+rVV10 force constants in VASP, 4 runs (95 to 100 atoms): 500 to 1,472 s each on 16 vCPUs (AMD EPYC, Intel Xeon).", "r²SCAN+rVV10 elastic constants in VASP, 6 runs (95 to 100 atoms): 994 to 2,396 s each on 16 vCPUs (AMD EPYC, Intel Xeon).", "HSE06 levels in VASP, 4 runs (95 to 100 atoms): 212 to 767 s each on 16 vCPUs (AMD EPYC).", "r²SCAN optical spectrum in VASP, 4 runs (95 to 100 atoms): 521 to 860 s each on 16 vCPUs (Intel Xeon)."]}